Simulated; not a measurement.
{"formula": "C14H19IN2", "space_group": "P-1", "property": "refractive index and optical absorption", "method": {"name": "r²SCAN+rVV10 by independent particles, moved to HSE06's gap, without excitons, local fields, phonons or spin–orbit coupling", "program": "dft", "known_error": "In our tests on three crystals of molecules or rare-gas atoms the refractive index was 6 to 9% too high, partly because their relaxed cells are denser than the measured ones."}, "notes": ["Local fields, which are strong in a molecule or a molecular ion, would lower the index most along its bonds, and can halve the birefringence. If p, d or f levels of I form a band edge, spin–orbit coupling mixes them, which can brighten a weak or forbidden transition, though not one that parity forbids.", "The onsets rest on HSE06's gap, which is too narrow in such crystals, and leave out excitons, which lower a real edge and so take back much of that error, or reverse it. In our two tests, that gap lay 0.3 and 0.4 eV above the measured edge of absorption.", "The remaining notes are on the crystal's structure and ground state.", "In a crystal of molecules, the gap in r²SCAN+rVV10 was typically 35 to 45% narrower than by G₀W₀ in our tests.", "With spin–orbit coupling a gap in r²SCAN+rVV10 is usually too narrow, so it needn't be nearer the real one than the gap without."], "caution": "Some of these results are doubtful; see the notes after them.", "values": {"refractive_index_at_long_wavelengths": 1.75, "electronic_permittivity": 3.06, "refractive_index_at_589_nm": 1.79, "refractive_index_at_589_nm_by_polarisation": {"at 29° from c": 1.7, "at 30° from a": 1.8, "at 12° from b": 1.85}, "birefringence_at_long_wavelengths": 0.137, "birefringence_at_589_nm": 0.151, "abbe_number": 28, "onset_of_direct_absorption_at_1_per_μm_eV": 4.65, "onset_above_band_gap_eV": 0.03, "onset_of_direct_absorption_at_10_per_μm_eV": 4.71, "direct_absorption_at_589_nm_per_μm": 0, "efficiency_of_an_ideal_solar_cell_0.5_μm_thick_by_direct_absorption_percent": 0.0}, "structure": {"cell": {"a": 8.172, "b": 9.303, "c": 10.062, "alpha": 86.39, "beta": 84.99, "gamma": 64.24}, "sites": [["C", "2i", 0.0354, 0.1124, 0.1444], ["C", "2i", 0.038, 0.965, 0.1834], ["C", "2i", 0.1233, 0.0523, 0.8037], ["C", "2i", 0.1295, 0.7581, 0.8804], ["C", "2i", 0.1423, 0.6146, 0.4761], ["C", "2i", 0.1818, 0.7507, 0.5169], ["C", "2i", 0.1906, 0.4698, 0.1556], ["C", "2i", 0.2098, 0.131, 0.1271], ["C", "2i", 0.2434, 0.3388, 0.2568], ["C", "2i", 0.2871, 0.9233, 0.8312], ["C", "2i", 0.2905, 0.7757, 0.8692], ["C", "2i", 0.2955, 0.1085, 0.364], ["C", "2i", 0.3196, 0.4753, 0.4311], ["C", "2i", 0.3269, 0.2013, 0.4475], ["H", "2i", 0.0564, 0.8565, 0.5413], ["H", "2i", 0.0489, 0.6544, 0.3956], ["H", "2i", 0.0416, 0.5351, 0.157], ["H", "2i", 0.0768, 0.5744, 0.5602], ["H", "2i", 0.1232, 0.1669, 0.7761], ["H", "2i", 0.133, 0.6423, 0.9084], ["H", "2i", 0.1676, 0.8637, 0.1998], ["H", "2i", 0.2095, 0.2106, 0.0427], ["H", "2i", 0.2589, 0.7822, 0.4354], ["H", "2i", 0.2616, 0.7163, 0.6047], ["H", "2i", 0.2426, 0.4235, 0.0557], ["H", "2i", 0.2461, 0.5534, 0.175], ["H", "2i", 0.3085, -0.0118, 0.375], ["H", "2i", 0.3258, 0.0151, 0.1104], ["H", "2i", 0.3666, 0.1826, 0.5491], ["H", "2i", 0.3957, 0.5141, 0.3537], ["H", "2i", 0.4102, 0.9409, 0.8248], ["H", "2i", 0.4166, 0.6744, 0.8925], ["H", "2i", 0.4037, 0.4253, 0.5158], ["N", "2i", 0.2448, 0.195, 0.2463], ["N", "2i", 0.2948, 0.3431, 0.3792], ["I", "2i", 0.404, 0.3102, 0.7981]], "relaxed_in": "r²SCAN+rVV10", "starting_structure": "a measured one from the Crystallography Open Database"}, "ground_state": {"method": "r²SCAN+rVV10", "program": "dft", "energy_above_hull_meV_per_atom": 129, "magnetic_order": "none"}, "notes_on_the_results": {"notes": ["Every transition is moved up by 0.79 eV, which makes the least direct gap 4.62 eV, as in HSE06. That is also its band gap.", "The transition across r²SCAN+rVV10's least direct gap, at Γ, is forbidden or nearly so: its Kane energy 2|p|²/m is under 0.01 eV. The first transition at that point whose mean Kane energy is 1 eV or more lies 1.32 eV higher. But absorption is strong just above that gap, so the transition across the least direct gap doesn't describe the edge.", "The polarisations' onsets lie close together: their spread, from where one reaches 1 per μm to where all do, is 0.06 eV.", "Up to 12 eV, the mean ε₂, smoothed by 0.1 eV, has peaks of 0.84 at 5.2 eV, 6.3 at 6.1 eV, 3.2 at 6.9 eV and 2.4 at 7.8 eV.", "Spin–orbit coupling, which is left out, narrows the least direct gap by 0.24 eV, and may move the onsets by as much."]}, "run_times": {"this_property": ["HSE06 single point with band energies (72 atoms, 8 k-points, bands at 4 k-points): 37 s on 32 vCPUs (Intel Xeon).", "r²SCAN+rVV10 single point with independent-particle optics (72 atoms, 24 k-points, 271 bands, k·p interpolation between the k-points): 29 s on 16 vCPUs (AMD EPYC).", "r²SCAN+rVV10 single point with independent-particle optics (72 atoms, 24 k-points, 1 k-point for the optics, 107 empty bands): 23 s on 16 vCPUs (AMD EPYC).", "Together these used 34 vCPU-minutes."]}}